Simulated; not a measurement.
{"formula": "HgCdTe2", "space_group": "Pmn2_1", "property": "effective masses", "method": {"name": "r²SCAN+rVV10 without spin–orbit coupling or phonons, as the bare bands' conductivity masses, averaged over each edge's carriers at 300 K", "program": "The DFT code and BoltzTraP2 26.3.1"}, "notes": ["A carrier's mass is the harmonic mean over directions.", "The distance to the next band is the least at one k-point, among the states within 0.1 eV of the edge.", "A density-of-states mass gives the effective density of states at 300 K, and can lie under the conductivity mass where a band isn't parabolic.", "Spin–orbit coupling on its heavy atoms can change the masses markedly.", "The remaining notes are on the crystal's structure and ground state.", "The ground state's two gaps alone don't show whether spin–orbit coupling has inverted the bands.", "With spin–orbit coupling a gap in r²SCAN+rVV10 is usually too narrow, unless the bands are inverted, so it needn't be nearer the real one than the gap without."], "caution": "Some of these results are doubtful; see the notes after them.", "structure": {"cell": {"a": 4.604, "b": 7.965, "c": 7.568}, "sites": [["Hg", "2a", 0, 0.0829, 0], ["Cd", "2a", 0, 0.4177, 0.4997], ["Te", "2a", 0, 0.0841, 0.3739], ["Te", "2a", 0, 0.4173, 0.8729]], "relaxed_in": "r²SCAN+rVV10", "starting_structure": "a calculated one from the Alexandria database"}, "values": {"electron_mass_mₑ": 0.043, "electron_masses_by_direction_mₑ": {"along a": 0.04, "along b": 0.044, "along c": 0.044}, "electron_density_of_states_mass_mₑ": 0.037, "effective_density_of_conduction_states_at_300_K_per_cm3": 1.8e+17, "conduction_bottom_at": "Γ", "distance_to_the_next_conduction_band_eV": 0.88, "hole_mass_mₑ": 0.68, "hole_masses_by_direction_mₑ": {"along a": 0.52, "along b": 0.68, "along c": 0.95}, "hole_density_of_states_mass_mₑ": 0.87, "effective_density_of_valence_states_at_300_K_per_cm3": 2e+19, "valence_top_at": "Γ", "distance_to_the_next_valence_band_eV": 0.0}, "ground_state": {"method": "r²SCAN+rVV10", "program": "dft", "energy_above_hull_meV_per_atom": 9, "magnetic_order": "none"}, "notes_on_the_results": {"notes": ["Spin–orbit coupling may invert these bands, which would make these masses false.", "The remaining notes are on the crystal's structure and ground state.", "In r²SCAN+rVV10, a gap as narrow as this crystal's is often half the real one, or less."], "on_the_method": {"known_error": "Spin–orbit coupling takes much of this crystal's gap, so these masses can be far off, which our tests don't cover."}}, "run_times": {"this_property": ["r²SCAN+rVV10 single point with band energies, 2 runs (8 atoms, 90 k-points): 17 s (bands at 1 k-point) and 26 s (bands at 48 k-points) on 4 vCPUs (Intel Xeon).", "r²SCAN+rVV10 single point with band energies, 5 runs (8 atoms, 90 k-points): from 12 s (bands at 91 k-points) to 20 s (bands at 320 k-points) on 16 vCPUs (AMD EPYC), summing to 79 s.", "BoltzTraP2, band interpolation and Boltzmann transport (8 atoms, 5 bands, 395 irreducible k-points): 11 s on 4 vCPUs (AMD EPYC).", "Together these used 25 vCPU-minutes."]}}